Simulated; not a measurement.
{"series": "Permittivity and gap: perovskite ATiO₃ with 1 Sc for Ti and 1 F for O in 8 formula units, in the lowest arrangement found, stress-free", "what_changes": "A", "about": "These values are gathered from the members' own records, and the series may have further members that aren't given here. A pair of members is compared in the methods that have both. The methods disagree on it if two put it in opposite orders, each by more than any stated margin, and it's otherwise too close to tell if one is within that margin. Signs are counted likewise. A percentage is null where the mean size is within the margin. Agreement between methods doesn't show that they're right.", "quantities": [{"quantity": "1000 over the mean static permittivity", "methods_and_checks": [{"for": ["Ba"], "about": "DFT in VASP at 0 K, in small ordered cells, from structures that the learned potential PET-MAD proposed. Each functional has its own relaxations. A ferroelectric cell's permittivity is that of one frozen domain. So a dopant or strain that makes it more polar can lower it here, and yet raise it at room temperature, by bringing the Curie point nearer. No such permittivity has a check against measurements. Of the checks against measurements that bear on such cells, r²SCAN+rVV10 passed 2 and missed 3, as the members' records say. It missed the check of changes with doping and alloying. A doped cell is one arrangement in one shape of cell, either of which can decide the sign of a change."}, {"for": ["Ca"], "about": "DFT in VASP at 0 K, in small ordered cells, from structures that the learned potential PET-MAD proposed. Each functional has its own relaxations. A ferroelectric cell's permittivity is that of one frozen domain. So a dopant or strain that makes it more polar can lower it here, and yet raise it at room temperature, by bringing the Curie point nearer. No such permittivity has a check against measurements. Of the checks against measurements that bear on such cells, r²SCAN+rVV10 passed 2 and missed 3, as the members' records say. It missed the check of changes with doping and alloying. A doped cell is one arrangement in one shape of cell, either of which can decide the sign of a change. Undoped CaTiO₃'s permittivity in r²SCAN+rVV10 is about 290 to 590 along its axes, against a measured 170 at room temperature (quoted by Železný and others)."}, {"for": ["Sr"], "about": "DFT in VASP at 0 K, in small ordered cells, from structures that the learned potential PET-MAD proposed. Each functional has its own relaxations. A ferroelectric cell's permittivity is that of one frozen domain. So a dopant or strain that makes it more polar can lower it here, and yet raise it at room temperature, by bringing the Curie point nearer. No such permittivity has a check against measurements. Of the checks against measurements that bear on such cells, r²SCAN+rVV10 passed 2 and missed 3, as the members' records say. It missed the check of changes with doping and alloying. A doped cell is one arrangement in one shape of cell, either of which can decide the sign of a change. Undoped SrTiO₃ is slightly ferroelectric here in r²SCAN+rVV10 and PBEsol, but not in the LDA, so a change that undoes this can raise its permittivity. The real crystal isn't polar even when cold, because of its ions' quantum motion, which is left out here."}], "members": [{"member": "Ba", "note": "By formal charges, its ions' shifts give a polarisation in µC/cm² of 21.3 in r²SCAN+rVV10, 21.3 in PBEsol and 17.4 in the LDA. Its own record lists a doubt.", "r²SCAN+rVV10": 23.1, "PBEsol": 20.4, "LDA": 13.7}, {"member": "Ca", "note": "By formal charges, its ions' shifts give a polarisation in µC/cm² of 3.8 in r²SCAN+rVV10, 5.5 in PBEsol and 1.1 in the LDA. Its own record lists a doubt.", "r²SCAN+rVV10": 6.1, "PBEsol": 6.4, "LDA": 5.8}, {"member": "Sr", "note": "By formal charges, its ions' shifts give a polarisation in µC/cm² of 11.5 in r²SCAN+rVV10, 13.3 in PBEsol and 7.8 in the LDA. Its own record lists a doubt.", "r²SCAN+rVV10": 4.1, "PBEsol": 3.8, "LDA": 3.4}], "agreement": {"margin": 0.4, "all methods": {"on_each_member's_sign": {"agree": 3, "disagree": 0}, "on_each_pair's_order": {"agree": 3, "disagree": 0}}, "PBEsol against r²SCAN+rVV10": {"on_each_member's_sign": {"agree": 3, "disagree": 0}, "on_each_pair's_order": {"agree": 3, "disagree": 0}, "mean_difference": -0.9, "mean_absolute_difference_as_percent_of_the_mean_size": 9.9, "mean_absolute_difference_in_changes_between_members_as_percent_of_their_mean_size": 15.8}, "LDA against r²SCAN+rVV10": {"on_each_member's_sign": {"agree": 3, "disagree": 0}, "on_each_pair's_order": {"agree": 3, "disagree": 0}, "mean_difference": -3.47, "mean_absolute_difference_as_percent_of_the_mean_size": 31.2, "mean_absolute_difference_in_changes_between_members_as_percent_of_their_mean_size": 47.9}}}, {"quantity": "the permittivity between fields of ±1 MV/cm along the most polarisable axis", "methods_and_checks": ["DFT in VASP at 0 K, in small ordered cells, from structures that the learned potential PET-MAD proposed. Each functional has its own relaxations. Of the checks against measurements that bear on such cells, r²SCAN+rVV10 passed none and missed 1, as the members' records say. A doped cell is one arrangement in one shape of cell, either of which can decide the sign of a change."], "members": [{"member": "Ba", "note": "The field switches it in every functional. Its own record lists a doubt.", "r²SCAN+rVV10": 217.0, "PBEsol": 218.0, "LDA": 197.0}, {"member": "Ca", "note": "The field switches it in r²SCAN+rVV10 and PBEsol. Its own record lists a doubt.", "r²SCAN+rVV10": 159.0, "PBEsol": 168.0, "LDA": 131.0}, {"member": "Sr", "note": "The field switches it in r²SCAN+rVV10 and PBEsol. Its own record lists a doubt.", "r²SCAN+rVV10": 185.0, "PBEsol": 198.0, "LDA": 165.0}], "agreement": {"margin": 5.9, "all methods": {"on_each_member's_sign": {"agree": 3, "disagree": 0}, "on_each_pair's_order": {"agree": 3, "disagree": 0}}, "PBEsol against r²SCAN+rVV10": {"on_each_member's_sign": {"agree": 3, "disagree": 0}, "on_each_pair's_order": {"agree": 3, "disagree": 0}, "mean_difference": 7.67, "mean_absolute_difference_as_percent_of_the_mean_size": 4.1, "mean_absolute_difference_in_changes_between_members_as_percent_of_their_mean_size": 20.7}, "LDA against r²SCAN+rVV10": {"on_each_member's_sign": {"agree": 3, "disagree": 0}, "on_each_pair's_order": {"agree": 3, "disagree": 0}, "mean_difference": -22.7, "mean_absolute_difference_as_percent_of_the_mean_size": 12.1, "mean_absolute_difference_in_changes_between_members_as_percent_of_their_mean_size": 13.8}}}, {"quantity": "the gap, in eV", "methods_and_checks": ["DFT in VASP at 0 K, in small ordered cells, from structures that the learned potential PET-MAD proposed. Each functional has its own relaxations, but for the hybrids and any G₀W₀, which are on the r²SCAN+rVV10 structures. Of the checks against measurements that bear on such cells, HSE06 passed 1 and missed none, as the members' records say. A doped cell is one arrangement in one shape of cell, either of which can decide the sign of a change."], "members": [{"member": "Ba", "note": "Its own record lists a doubt.", "r²SCAN+rVV10": 2.58, "PBEsol": 2.17, "LDA": 2.0, "HSE06": 3.71, "dielectric-dependent hybrid": 3.81}, {"member": "Ca", "note": "Its own record lists a doubt.", "r²SCAN+rVV10": 2.84, "PBEsol": 2.46, "LDA": 2.36, "HSE06": 4.01, "dielectric-dependent hybrid": 4.04}, {"member": "Sr", "note": "Its own record lists a doubt.", "r²SCAN+rVV10": 2.34, "PBEsol": 1.98, "LDA": 1.9, "HSE06": 3.46, "dielectric-dependent hybrid": 3.52}], "agreement": {"margin": 0.02, "all methods": {"on_each_member's_sign": {"agree": 3, "disagree": 0}, "on_each_pair's_order": {"agree": 3, "disagree": 0}}, "PBEsol against r²SCAN+rVV10": {"on_each_member's_sign": {"agree": 3, "disagree": 0}, "on_each_pair's_order": {"agree": 3, "disagree": 0}, "mean_difference": -0.383, "mean_absolute_difference_as_percent_of_the_mean_size": 14.8, "mean_absolute_difference_in_changes_between_members_as_percent_of_their_mean_size": 10.0}, "LDA against r²SCAN+rVV10": {"on_each_member's_sign": {"agree": 3, "disagree": 0}, "on_each_pair's_order": {"agree": 3, "disagree": 0}, "mean_difference": -0.5, "mean_absolute_difference_as_percent_of_the_mean_size": 19.3, "mean_absolute_difference_in_changes_between_members_as_percent_of_their_mean_size": 28.0}, "HSE06 against r²SCAN+rVV10": {"on_each_member's_sign": {"agree": 3, "disagree": 0}, "on_each_pair's_order": {"agree": 3, "disagree": 0}, "mean_difference": 1.14, "mean_absolute_difference_as_percent_of_the_mean_size": 44.1, "mean_absolute_difference_in_changes_between_members_as_percent_of_their_mean_size": 10.0}, "dielectric-dependent hybrid against r²SCAN+rVV10": {"on_each_member's_sign": {"agree": 3, "disagree": 0}, "on_each_pair's_order": {"agree": 3, "disagree": 0}, "mean_difference": 1.2, "mean_absolute_difference_as_percent_of_the_mean_size": 46.5, "mean_absolute_difference_in_changes_between_members_as_percent_of_their_mean_size": 10.0}}}]}